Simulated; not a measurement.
{"formula": "BaCa2MnSe4", "space_group": "Cmcm", "property": "magnetic ground state among collinear orders", "method": {"name": "r²SCAN+rVV10", "program": "dft", "known_error": "On insulators without a U in our tests, it told rightly whether a magnet has a net moment or is an antiferromagnet in 124 of 135, missed measured ordered moments by 0.4 μB on average, and gave an order to 9 of 22 that really have none. Its competing phases and elements may have used one too. Put on one zero, their energies agreed within 0.13 meV per atom in nine of ten, but about one magnetic run in fifty ended in another state."}, "notes": ["The moments are spins alone, and a site's is that within a sphere whose radius is about 0.4 of its atom's shortest bond.", "A label such as Se3 counts that element's sites, in the structure's order.", "Without a U, the gap in r²SCAN+rVV10 of a compound with moments on an open d shell can be several times too narrow."], "caution": "Some of these results are doubtful; see the notes after them.", "structure": {"cell": {"a": 4.242, "b": 14.259, "c": 14.486}, "sites": [["Ba", "4c", 0, 0.1165, 0.25], ["Ca", "8f", 0, 0.3713, 0.0515], ["Mn", "4c", 0, 0.8446, 0.25], ["Se", "4a", 0, 0, 0], ["Se", "4c", 0, 0.4402, 0.25], ["Se", "8f", 0, 0.2643, 0.6176]], "relaxed_in": "r²SCAN+rVV10", "starting_structure": "a calculated one from the Alexandria database"}, "values": {"magnetic_order": "antiferromagnetic", "kind_of_order_is_decided_in_this_method": true, "net_moment_μB_per_formula_unit": 0.0, "site_moments_μB": {"Mn": [4.13, -4.13], "Se3": [0.04, -0.04]}, "list_of_orders": [{"order": "the ground state's order (spins opposed in all of the Mn–Mn pairs at 4.25 Å, half at 7.44 Å and half at 8.01 Å)", "energy_meV_per_magnetic_atom": -50}, {"order": "spins opposed in none of the Mn–Mn pairs at 4.25 Å, all at 7.44 Å and all at 8.01 Å", "energy_meV_per_magnetic_atom": -8.8}, {"order": "spins opposed in none of the Mn–Mn pairs at 4.25 Å, none at 7.44 Å and all at 8.01 Å", "energy_meV_per_magnetic_atom": -7.4}, {"order": "spins opposed in none of the Mn–Mn pairs at 4.25 Å, all at 7.44 Å and half at 8.01 Å", "energy_meV_per_magnetic_atom": -6.3}, {"order": "parallel spins", "energy_meV_per_magnetic_atom": 0}]}, "ground_state": {"method": "r²SCAN+rVV10", "program": "dft", "energy_above_hull_meV_per_atom": 34}, "notes_on_the_results": {"notes": ["By their coarse meshes of k-points, the list's energies can be several meV off.", "Spins are opposed in all of the Mn–Mn pairs at 4.24 Å. The spins form (110) layers 1.3 to 2.8 Å apart, two up and two down.", "This is the lowest state found from seven collinear starts. The list's distances and energies, per Mn, are from rougher runs with fewer k-points, on the structure relaxed from parallel spins. With the two compared states relaxed and with the full k-points, this state lies 52 meV per Mn below parallel spins. The list leaves out further states, from −4.0 up."]}}